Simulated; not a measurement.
{"formula": "ScB2", "space_group": "P6/mmm", "property": "the elastic constants, and the bulk, shear and Young's moduli, in HSE06+D3", "method": {"name": "small strains in HSE06, starting from the crystal as relaxed in HSE06+D3", "program": "dft", "run_in": "HSE06+D3", "as_run": ["The DFT code strained the relaxed crystal in HSE06+D3. Its stresses are corrected for a coarse k-mesh by runs of r²SCAN+rVV10. r²SCAN has next to no gap there, so that correction is rough."], "in_general": "The crystal is relaxed in HSE06, with D3 dispersion if its ground state is in HSE06+D3 or has layers, chains or molecules, and strained slightly along each independent direction, in its magnetic order. Each cell's atoms are relaxed on a coarse k-mesh, and r²SCAN's change of stress on a fine one corrects for that, except in magnetic, correlated or nearly gapless insulators. The moduli are Hill's means at 0 K. The DFT code relaxes the crystal and each strained cell's atoms, and gives the stresses. Our own scripts combine them and fit the constants."}, "caution": "Some of these results are doubtful; see the notes after them.", "structure": {"cell": {"a": 3.103, "c": 3.466}, "sites": [["Sc", "1a", 0, 0, 0], ["B", "2d", "1/3", "2/3", 0.5]], "relaxed_in": "HSE06+D3", "starting_structure": "a measured one from the Crystallography Open Database"}, "values": {"bulk_modulus_in_HSE06+D3_in_GPa": 213, "shear_modulus_in_HSE06+D3_in_GPa": 230, "Young's_modulus_in_HSE06+D3_in_GPa": 508}, "notes_on_the_results": {"notes": ["The DFT code strained the relaxed crystal in HSE06+D3. Its stresses are corrected for a coarse k-mesh by runs of r²SCAN+rVV10. r²SCAN has next to no gap there, so that correction is rough.", "Elastic constants in GPa (atoms relaxed under strains of about 2%, x along a and y in the plane of a and b): C₁₁ = 567, C₁₂ = 46.1, C₁₃ = 67.2, C₃₃ = 434, C₄₄ = 218.", "A polycrystal, by Hill's mean: bulk modulus 213 GPa, shear modulus 230 GPa, Young's modulus 508 GPa, Poisson's ratio 0.10.", "With 1,210 k-points on the coarse mesh in place of 900, the bulk and shear moduli are 213 and 230 GPa, and single strains' stiffnesses move by up to 1%.", "Held at the hybrid's lattice and not its own, and with its atoms relaxed, r²SCAN+rVV10 gives a bulk modulus of 228 GPa and a shear modulus of 225 GPa."], "on_the_method": {"caveats": ["With 1,210 k-points on the coarse mesh in place of 900, the bulk and shear moduli are 213 and 230 GPa, and single strains' stiffnesses move by up to 1%."]}}, "run_times": {"this_calculation": ["r²SCAN+rVV10 relaxation in a fixed cell for the elastic constants, 5 runs (3 atoms, 12,096 k-points): from 5 s (1 step) to 39 s (3 steps) on 16 vCPUs, summing to 78 s.", "HSE06+D3 relaxation in a fixed cell for the elastic constants, 4 runs (3 atoms, 900 k-points): from 11 s (1 step) to 2.1 min (3 steps) on 16 vCPUs, summing to 3.3 min.", "r²SCAN+rVV10 single point for the elastic constants, 10 runs (3 atoms): from 2 s (900 k-points) to 7 s (12,096 k-points) on 4 vCPUs, summing to 37 s.", "r²SCAN+rVV10 single point for the elastic constants, 2 runs (3 atoms, 12,096 k-points): 5 to 6 s each on 16 vCPUs (AMD EPYC).", "HSE06+D3 single point for the elastic constants, 4 runs (3 atoms, 1,210 k-points): 41 to 54 s each on 16 vCPUs, summing to 3.1 min.", "Together these used 2.2 vCPU-hours."]}}